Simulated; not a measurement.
{"formula": "Sr2GaTaO6", "space_group": "C2/m", "property": "refractive index and optical absorption", "method": {"name": "r²SCAN by independent particles, moved to HSE06's gap, without excitons, local fields, phonons or spin–orbit coupling", "program": "dft", "known_error": "In our tests on 54 crystals with direct gaps over 1.2 eV, it missed the refractive index measured below the gap by 3% on average, while Abbe numbers were about a quarter too high, and absorption near the edge was often only half the measured."}, "notes": ["The onsets share the error of HSE06's gap. In our tests on 35 oxides of early transition metals to which it gave over 4 eV, HSE06's gap was always wider than the measured one, mostly an edge of absorption, by 1.0 eV on average.", "The remaining notes are on the crystal's structure and ground state.", "In a wide-gap oxide of Ti, V, Nb, Ta, Mo or W, the gap in r²SCAN is typically 0 to 15% below the measured edge of absorption, by our tests."], "caution": "Some of these results are doubtful; see the notes after them.", "structure": {"cell": {"a": 9.651, "b": 5.574, "c": 5.592, "beta": 125.39}, "sites": [["Sr", "4i", 0.2503, 0, 0.7515], ["Ga", "2a", 0, 0, 0], ["Ta", "2d", 0, 0.5, 0.5], ["O", "4i", 0.25, 0, 0.2885], ["O", "8j", 0.0197, 0.25, 0.7695]], "relaxed_in": "r²SCAN", "starting_structure": "a guess, made by putting other elements into a known structure and scaling its cell"}, "values": {"refractive_index_at_long_wavelengths": 1.99, "electronic_permittivity": 3.96, "refractive_index_at_589_nm": 2.03, "birefringence_at_long_wavelengths": 0.007, "birefringence_at_589_nm": 0.008, "abbe_number": 41, "onset_of_direct_absorption_at_1_per_μm_eV": 5.89, "onset_above_band_gap_eV": 0.2, "onset_of_direct_absorption_at_10_per_μm_eV": 6.26, "direct_absorption_at_589_nm_per_μm": 0, "efficiency_of_an_ideal_solar_cell_0.5_μm_thick_by_direct_absorption_percent": 0.0}, "ground_state": {"method": "r²SCAN", "program": "dft", "energy_above_hull_meV_per_atom": 0, "magnetic_order": "none"}, "notes_on_the_results": {"notes": ["Every transition is moved up by 1.08 eV, which makes the least direct gap 5.69 eV, as in HSE06. That is also its band gap.", "The transition across r²SCAN's least direct gap, at Γ, is forbidden or nearly so: its Kane energy 2|p|²/m is under 0.01 eV. The first transition at that point whose mean Kane energy is 1 eV or more lies 0.55 eV higher.", "The polarisations' onsets lie close together: their spread, from where one reaches 1 per μm to where all do, is 0.03 eV.", "Up to 13 eV, the mean ε₂, smoothed by 0.1 eV, has peaks of 6.4 at 6.9 eV, 4.5 at 10.0 eV and 4.5 at 11.7 eV.", "Spin–orbit coupling, which is left out, narrows the least direct gap by 0.08 eV, and may move the onsets by as much.", "The remaining notes are on the crystal's structure and ground state.", "The crystal's relaxation began in space group P2_1/c with 20 atoms in the primitive cell, and ended within 0.03 Å of the higher symmetry of space group C2/m."]}, "run_times": {"this_property": ["HSE06 single point with band energies (10 atoms, 48 k-points, bands at 7 k-points): 15 s on 16 vCPUs (Intel Xeon).", "r²SCAN single point with independent-particle optics (10 atoms, 5×5×5 k-mesh, 85 bands, k·p interpolation between the k-points): 54 s on 4 vCPUs (Intel Xeon).", "r²SCAN single point with independent-particle optics (10 atoms, 5×5×5 k-mesh, 1 k-point for the optics, 34 empty bands): 17 s on 4 vCPUs (Intel Xeon).", "Together these used 8.7 vCPU-minutes."]}}